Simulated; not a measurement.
{"subject": "Diffusion of one Pt adatom at a B step (with a triangular microfacet) of Ti(0001)", "series": ["Adatoms at a B step (with a triangular microfacet) of Ti(0001), in which the adatom changes", "Pt adatoms at a B step (with a triangular microfacet) of metals' close-packed faces, in which the substrate's metal changes"], "substrate": "The cell has Ti₁₀₈ and one adatom, in 8.70 × 20.62 Å at 90°, and is 25.3 Å high. It was cut from the hcp crystal (a = 2.901 Å in PBEsol, and r²SCAN+rVV10's c/a of 1.580), with close-packed rows along x, and its lowest 54 atoms are held. The slab is the vicinal (1 0 -1 8) face, whose straight steps have no kinks and lie only four or five rows apart. In PBEsol the slab's moments of over 0.3 μB are of both signs. The clean slab was relaxed in each semilocal method, also from one random shake, which found nothing lower by over 0.02 eV. No other reconstruction was tried, whatever the real face does.", "method": {"PBEsol": "Plane-wave PAW in the DFT code, with a cutoff of 420 eV (the middle of a smooth one), 4 × 2 k-points shifted off Γ, Gaussian smearing of 0.15 eV extrapolated to zero, and a dipole correction. Spin is collinear, with a free moment. Each site and saddle is converged to 0.03 eV/Å on DFT's own forces, and each saddle's DFT curvature along its path is negative or nearly zero, unless a doubt says otherwise. Forces had an SCF tolerance of 1e-6 eV an atom, which is looser than the default. Each energy had the default, and the program's search for lower electronic states. In a magnetic slab that search keeps the order of the slab's moments.", "r²SCAN+rVV10": "Converged in the same way at its own lattice constant (+0.9%), with a cutoff of 570 eV. PBEsol's points didn't give its barriers, so it had a search of its own, from those paths.", "RPBE": "Converged in the same way at its own lattice constant (+2.3%), with a cutoff of 420 eV. Its points began at PBEsol's, and it had no search of its own for other sites or paths.", "search": "The learned potential PET-MAD-S v1.6.0 and then PET-OMAD-S v1.0.0, corrected to this case's 37 PBEsol points, proposed the structures. From 21 unlike places it found 6 sites and traced 7 paths between sites, and 3 exchanges with one surface atom, of which DFT followed the lowest if it came within about 0.6 eV of the hops. Every energy here is DFT's, but which sites a saddle joins, and the stability of each point in other directions, rest on that corrected potential.", "left_out": "The energies have no zero-point or thermal part, and no spin–orbit coupling. The cell is neutral, and the surface has no defects but those named."}, "known_errors": ["Against 5 measured barriers along steps, r²SCAN+rVV10's median error is 35% (0.27 eV), and against 10 measured Ehrlich–Schwoebel barriers it is 0.15 eV (120% of their mean size), with 0.68 eV the worst. PBEsol's are 39% and 136%, and RPBE's 30% and 98%. Always guessing the median measured value would err by 18% and 0.05 eV (44%), so both miss our marks. It was noticed afterwards that one measured descent probably counts from a trap at the step's brink. Counted so, r²SCAN+rVV10's median error falls to 0.10 eV (85%), which still misses. Real steps have kinks, at which descent can be easier. On flat faces, mostly of metals, r²SCAN+rVV10's barriers have a median error of 26% against 87 measurements, which misses our mark of 20%.", "Against 26 measured adsorption energies of metal atoms, nearly all on metals, r²SCAN+rVV10's median error is 26% (0.53 eV; always guessing the measured median gives 15%), and it binds too strongly in 21. That misses our mark of 10%.", "A harder search from other starts, begun on another potential, was made for 7 random cases of this sort (1 slower one had not ended, and may do worse). It changed none of 27 barriers by over 0.03 eV, and 1 more had a value in only one of the searches. Rearranged structures are only met by chance, and it met one over 0.1 eV below the usual search's lowest in none of those cases.", "In 4 random cases at steps, one more layer with a finer k-mesh and more vacuum changed barriers by a mean of 0.02 eV (4% of their mean size) and at most 0.05 eV, and adsorption energies by a mean of 0.01 eV (1% or less of their mean size) and at most 0.01 eV. It changed one case's Ehrlich–Schwoebel barriers by more, from +0.09 to -0.06 eV by a hop, and from -0.07 to -0.16 by exchange. Wider terraces weren't tried. "], "meanings": "An adsorption energy is from the clean slab and the free atom, and is negative where the atom binds. The terrace's hop runs along the step, between the first and second rows behind the edge's own. A barrier for descending counts from the lowest site at the brink, or from the terrace's if the brink has none. An Ehrlich–Schwoebel barrier is the descent's saddle less that of the terrace's hop. In an exchange the adatom takes the place of an atom of the edge, and pushes it out to the step's foot. Exchange on the terrace and along the foot isn't covered, though on some (100) faces it is the terrace's easier move.", "doubts": ["Some of these results are doubtful; see the notes after them."], "energies_eV": {"barrier for hopping on the terrace": {"PBEsol": 0.222, "RPBE": 0.179}, "barrier for hopping along the step's foot": {"PBEsol": 0.046, "RPBE": 0.16}, "barrier for descending by a hop": {"PBEsol": 1.504, "r²SCAN+rVV10": 1.376, "RPBE": 1.268}, "Ehrlich–Schwoebel barrier, by a hop": {"PBEsol": 1.353, "RPBE": 1.028}, "barrier for descending by exchange": {"PBEsol": 0.276, "r²SCAN+rVV10": 0.331, "RPBE": 0.463}, "Ehrlich–Schwoebel barrier, by exchange": {"PBEsol": 0.125, "RPBE": 0.223}, "energy at the step's foot, from the terrace": {"PBEsol": -0.279, "RPBE": -0.236}, "adsorption energy at the step's foot": {"PBEsol": -8.2, "r²SCAN+rVV10": -7.913, "RPBE": -6.831}}, "not_found": ["r²SCAN+rVV10 has no barrier for hopping on the terrace, as its search found no stable site or no path for that."], "agreement_between_methods": ["The barrier for hopping along the step's foot spans 0.116 eV among these 3 methods, or 95% of their mean size.", "The adsorption energy at the step's foot spans 1.369 eV among these 3 methods, or 18% of their mean size.", "Of descent by a hop and descent by exchange, descent by exchange is lower in PBEsol, r²SCAN+rVV10 and RPBE.", "They agree on the sign of each energy that more than one of them gives."], "rates_per_second": {"about": "At 25, 100, 250 and 400 °C, for crossing one copy of that saddle from the site that its barrier counts from, by transition-state theory with no tunnelling or recrossing. Every method takes PBEsol's prefactors, which treat the adatom alone, on a held slab, as a quantum harmonic oscillator. The prefactors haven't been checked against measurements, and an error of 0.1 eV in a barrier changes a rate 49-fold at 25 °C and 5.6-fold at 400 °C.", "hopping on the terrace": {"prefactor": "2.1e12, 2.1e12, 2.1e12, 2.1e12 (from vibrations of 1.9, 2.3 and 4.4 THz at the site, and 2.2 and 4.2 THz across the saddle)", "PBEsol": "3.8e8, 2.1e9, 1.5e10, 4.6e10", "RPBE": "2.0e9, 8.1e9, 4.0e10, 9.7e10", "fastest_over_slowest": "5.3, 3.8, 2.6, 2.1"}, "hopping along the step's foot": {"prefactor": "1.5e12, 1.5e12, 1.5e12, 1.5e12 (from vibrations of 1.9, 2.6 and 3.3 THz at the site, and 3.1 and 3.4 THz across the saddle)", "note": "The barrier is under 3 kT from 25 °C in PBEsol, and from 400 °C in r²SCAN+rVV10 and RPBE. The motion is then no longer by separate hops, and the rate is only a scale.", "PBEsol": "2.5e11, 3.6e11, 5.5e11, 6.9e11", "r²SCAN+rVV10": "2.8e9, 9.9e9, 4.2e10, 9.3e10", "RPBE": "3.0e9, 1.1e10, 4.4e10, 9.7e10", "fastest_over_slowest": "91, 37, 13, 7.4"}, "descending by a hop": {"prefactor": "2.0e12, 2.0e12, 2.0e12, 2.0e12 (from vibrations of 1.9, 2.3 and 4.3 THz at the site, and 2.4 and 4.1 THz across the saddle)", "PBEsol": "7.6e-14, 9.7e-9, 6.5e-3, 1.1e1", "r²SCAN+rVV10": "1.1e-11, 5.2e-7, 1.1e-1, 9.9e1", "RPBE": "7.4e-10, 1.5e-5, 1.2e0, 6.4e2", "fastest_over_slowest": "9.8e3, 1.5e3, 1.9e2, 58"}, "descending by exchange": {"prefactor": "2.1e12, 2.1e12, 2.1e12, 2.1e12 (assumed to be that for hopping on the terrace, so these rates may be tenfold off or more)", "PBEsol": "4.6e7, 4.0e8, 4.6e9, 1.8e10", "r²SCAN+rVV10": "5.4e6, 7.2e7, 1.4e9, 7.0e9", "RPBE": "3.2e4, 1.2e6, 7.3e7, 7.2e8", "fastest_over_slowest": "1.4e3, 3.4e2, 63, 25"}}, "sites_and_saddles_in_PBEsol": {"terrace site": {"nearest_neighbours_A": "1 Ti at 2.42, 2 Ti at 2.46", "distance_beyond_the_edge's_row_A": -3.48, "height_over_the_edge's_row_A": 1.89, "most_displaced_atom_of_the_slab": "Ti, by 0.08 Å", "adatom's_Hirshfeld_moment_muB_along_the_top_layer's": 0.0, "change_in_the_work_function_eV": 0.0, "atoms_around_the_adatom_A": "Pt 0.00 0.00 0.00; Ti 0.00 -1.23 -2.09; Ti 1.45 1.35 -1.47; Ti -1.45 1.35 -1.47; Ti 2.86 -1.20 -1.97; Ti -2.86 -1.20 -1.97; Ti 0.00 3.80 -1.07"}, "saddle on the terrace": {"energy_over_the_terrace_site_eV": 0.222, "nearest_neighbours_A": "1 Ti at 2.43, 1 Ti at 2.48, 1 Ti at 2.49", "distance_beyond_the_edge's_row_A": -3.99, "height_over_the_edge's_row_A": 1.91, "most_displaced_atom_of_the_slab": "Ti, by 0.09 Å", "adatom's_Hirshfeld_moment_muB_along_the_top_layer's": 0.0, "change_in_the_work_function_eV": 0.01, "adatom's_rough_share_of_the_motion_along_the_path": 0.61, "atoms_around_the_adatom_A": "Pt 0.00 0.00 0.00; Ti -0.01 1.97 -1.42; Ti 1.42 -0.71 -1.91; Ti -1.43 -0.71 -1.91; Ti 2.89 1.82 -1.32; Ti -2.91 1.83 -1.32; Ti -0.01 0.54 -3.91; Ti -0.01 -3.27 -2.44"}, "site at the brink": {"energy_over_the_terrace_site_eV": 0.071, "nearest_neighbours_A": "1 Ti at 2.43, 2 Ti at 2.46", "distance_beyond_the_edge's_row_A": -0.86, "height_over_the_edge's_row_A": 1.78, "most_displaced_atom_of_the_slab": "Ti, by 0.16 Å", "adatom's_Hirshfeld_moment_muB_along_the_top_layer's": 0.0, "change_in_the_work_function_eV": 0.06, "atoms_around_the_adatom_A": "Pt 0.00 0.00 0.00; Ti 0.01 -1.31 -2.05; Ti -1.45 1.27 -1.53; Ti 1.46 1.26 -1.53; Ti -2.87 -1.17 -1.87; Ti 2.89 -1.17 -1.88"}, "saddle of the descent by a hop": {"energy_over_the_terrace_site_eV": 1.575, "nearest_neighbours_A": "2 Ti at 2.37", "distance_beyond_the_edge's_row_A": 1.14, "height_over_the_edge's_row_A": 1.47, "most_displaced_atom_of_the_slab": "Ti, by 0.12 Å", "adatom's_Hirshfeld_moment_muB_along_the_top_layer's": 0.0, "change_in_the_work_function_eV": 0.16, "adatom's_rough_share_of_the_motion_along_the_path": 0.91, "atoms_around_the_adatom_A": "Pt 0.00 0.00 0.00; Ti 1.48 -0.69 -1.71; Ti -1.48 -0.69 -1.72; Ti 0.00 0.28 -3.76; Ti 0.00 -3.29 -2.07; Ti -1.44 2.55 -2.90; Ti 1.45 2.55 -2.90"}, "saddle of the descent by exchange": {"energy_over_the_terrace_site_eV": 0.347, "nearest_neighbours_A": "1 Ti at 2.47, 1 Ti at 2.50, 1 Ti at 2.59, 1 Ti at 2.62", "distance_beyond_the_edge's_row_A": -0.99, "height_over_the_edge's_row_A": 1.35, "most_displaced_atom_of_the_slab": "Ti, by 0.94 Å, with its neighbours 1 Pt at 2.47, 1 Ti at 2.58, 1 Ti at 2.63, 1 Ti at 2.84, 1 Ti at 2.88, 1 Ti at 3.05, 1 Ti at 3.07 Å", "adatom's_Hirshfeld_moment_muB_along_the_top_layer's": 0.0, "change_in_the_work_function_eV": 0.09, "adatom's_rough_share_of_the_motion_along_the_path": 0.26, "atoms_around_the_adatom_A": "Pt 0.00 0.00 0.00; Ti -0.56 2.19 -1.00; Ti 1.17 -1.53 -1.59; Ti 2.06 1.09 -1.13; Ti -1.85 -1.21 -1.42; Ti -0.34 0.07 -3.21; Ti -3.29 1.28 -1.11; Ti 0.99 2.48 -3.11"}, "site at the step's foot": {"energy_over_the_terrace_site_eV": -0.279, "nearest_neighbours_A": "1 Ti at 2.51, 2 Ti at 2.56, 1 Ti at 2.65, 1 Ti at 2.68", "distance_beyond_the_edge's_row_A": 2.04, "height_over_the_edge's_row_A": -0.23, "most_displaced_atom_of_the_slab": "Ti, by 0.29 Å", "adatom's_Hirshfeld_moment_muB_along_the_top_layer's": 0.0, "change_in_the_work_function_eV": 0.11, "atoms_around_the_adatom_A": "Pt 0.00 0.00 0.00; Ti 0.40 -1.00 -2.27; Ti -1.14 -2.29 -0.11; Ti -1.13 1.61 -1.65; Ti 1.78 1.36 -1.42; Ti 1.78 -2.00 -0.17; Ti -2.51 -0.97 -2.05; Ti 0.40 1.20 -3.90; Ti 3.32 -0.97 -2.21; Ti 0.36 3.99 -0.95"}, "saddle along the step's foot": {"energy_over_the_terrace_site_eV": -0.233, "nearest_neighbours_A": "1 Ti at 2.46, 1 Ti at 2.47, 1 Ti at 2.49, 1 Ti at 2.84, 1 Ti at 2.92", "distance_beyond_the_edge's_row_A": 1.97, "height_over_the_edge's_row_A": -0.32, "most_displaced_atom_of_the_slab": "Ti, by 0.46 Å", "adatom's_Hirshfeld_moment_muB_along_the_top_layer's": 0.0, "change_in_the_work_function_eV": 0.09, "adatom's_rough_share_of_the_motion_along_the_path": 0.75, "atoms_around_the_adatom_A": "Pt 0.00 0.00 0.00; Ti -0.61 -2.38 0.11; Ti -0.60 1.76 -1.62; Ti 0.93 -0.93 -2.12; Ti -1.95 -0.87 -1.87; Ti 2.24 1.36 -1.28; Ti 2.27 -1.99 -0.09; Ti -3.51 1.46 -1.34; Ti -3.50 -2.09 -0.08; Ti 0.94 1.23 -3.81"}}, "clean_surface": {"work_function_eV": {"PBEsol": 4.04, "r²SCAN+rVV10": 3.88, "RPBE": 3.73}, "largest_Hirshfeld_moment_of_an_atom_muB": {"PBEsol": 0.6, "r²SCAN+rVV10": 1.8, "RPBE": 1.23}}, "free_atom": {"moment_muB": {"PBEsol": 2.0, "r²SCAN+rVV10": 2.0, "RPBE": 2.0}, "has_fractional_occupations_in": ["PBEsol"]}, "notes_on_the_results": {"doubts": ["For the saddle on the terrace, the program warned in PBEsol of saddle point."]}, "run_times": ["r²SCAN+rVV10 relaxation of a bulk metal in the DFT code (2 atoms): 12 s on 8 vCPUs (AMD EPYC).", "r²SCAN+rVV10 relaxation of a clean slab (108 atoms): 9,922 s on 16 vCPUs (AMD EPYC).", "PBEsol relaxation of a bulk metal in the DFT code (2 atoms): 9 s on 8 vCPUs (AMD EPYC).", "PBEsol relaxation of a clean slab, 2 runs (108 atoms): 1,695 to 2,604 s each on 16 vCPUs (AMD EPYC, Intel Xeon).", "search for sites and paths on the learned potential PET-MAD-S v1.6.0 (109 atoms): 548 s on 8 vCPUs (AMD EPYC).", "PBEsol single points that steer the search in the DFT code, 6 runs (109 atoms): 86 to 98 s each on one H100.", "search for sites and paths on the learned potential PET-OMAD-S v1.0.0, corrected to the DFT points so far, 10 runs (109 atoms): 211 to 1,658 s each on 8 vCPUs (AMD EPYC, Intel Xeon).", "PBEsol points that settle a minimum, and its search for lower states, in the DFT code, 4 runs (109 atoms): 91 to 127 s each on one H100.", "PBEsol points that settle a saddle, and its search for lower states, in the DFT code, 5 runs (109 atoms): 105 to 135 s each on one H100.", "PBEsol single point of a clean slab, with the search for lower states, in the DFT code (108 atoms): 4,026 s on 16 vCPUs (Intel Xeon 6975P-C).", "PBEsol states of a free atom in the DFT code (1 atoms): 16 s on 8 vCPUs (AMD EPYC).", "PBEsol single points for the adatom's vibrations in the DFT code, 6 runs (109 atoms): 54 to 82 s each on one H100.", "r²SCAN+rVV10 single point of a clean slab, with the search for lower states, in the DFT code (108 atoms): 5,075 s on 16 vCPUs (Intel Xeon).", "r²SCAN+rVV10 states of a free atom in the DFT code (1 atoms): 323 s on 8 vCPUs (AMD EPYC).", "r²SCAN+rVV10 points that settle a minimum, and its search for lower states, in the DFT code, 5 runs (109 atoms): 142 to 305 s each on one H100.", "r²SCAN+rVV10 points that settle a saddle, and its search for lower states, in the DFT code, 12 runs (109 atoms): 117 to 353 s each on one H100.", "r²SCAN+rVV10 single points that steer the search in the DFT code, 6 runs (109 atoms): 55 to 157 s each on one H100.", "RPBE relaxation of a bulk metal in the DFT code (2 atoms): 9 s on 8 vCPUs (AMD EPYC).", "RPBE relaxation of a clean slab, 2 runs (108 atoms): 930 to 3,519 s each on 16 vCPUs (Intel Xeon).", "RPBE single point of a clean slab, with the search for lower states, in the DFT code (108 atoms): 2,625 s on 16 vCPUs (AMD EPYC 9755).", "RPBE states of a free atom in the DFT code (1 atoms): 24 s on 8 vCPUs (AMD EPYC).", "RPBE points that settle a minimum, and its search for lower states, in the DFT code, 3 runs (109 atoms): 68 to 123 s each on one H100.", "RPBE points that settle a saddle, and its search for lower states, in the DFT code, 5 runs (109 atoms): 78 to 106 s each on one H100."]}